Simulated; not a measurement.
{"subject": "cubic ZnS with Cl on 6.25% of the S sites (1.6×10²¹ cm⁻³)", "series": ["Dopants on 6.25% of the S sites of cubic ZnS (1.6×10²¹ cm⁻³)", "Cl on S in cubic ZnS"], "host": {"name": "cubic ZnS", "space_group": "F-43m", "conventional_vectors_ang": {"a": [5.39, 0.0, 0.0], "b": [0.0, 5.39, 0.0], "c": [0.0, 0.0, 5.39]}, "about": "Its lattice was relaxed beforehand in our DFT code, with r²SCAN.", "conduction_edge_at": "Γ", "valence_edge_at": "Γ"}, "cell": {"about": "One neutral dopant in a periodic cell with the undoped lattice, so the dopants form an ordered array, all of them substitutional, with no pairs, clusters or compensating defects. It doesn't show whether so much can be dissolved, or how much of it would be active in a real sample. In particular, one neutral dopant can't form a negative DX centre by taking another's electron.", "formula": "Zn16S15Cl", "nearest_dopants_apart_ang": 9.3, "vectors_ang": [[-5.39, 5.39, 5.39], [5.39, -5.39, 5.39], [5.39, 5.39, -5.39]]}, "structure": {"method": "r²SCAN in VASP 6.6.1 (our patched build), on a k-mesh of 3×3×3, through Γ, with our own optimiser. PBEsol first relaxed 6 starts with no symmetry in a cell of 64 atoms: the dopant on its site, with its neighbours moved out or in, with a bond broken in either of two ways, and shaken. r²SCAN then relaxed the lowest few there, each with the symmetry that it nearly had, and the best once more with no symmetry and a bond stretched. The lowest, and up to three others that might be lower at this concentration, were then relaxed in this cell. A form with less symmetry is taken only if it's lower by about 0.03 eV. In r²SCAN, a dopant whose valence differs from the replaced atom's began with a moment, and unless one is given lost it, or was lower without it. A hybrid's own relaxation, which wasn't run, might trap a carrier that this leaves free.", "site": "S site, beside 4 Zn", "point_group": "-43m", "keeps_the_site's_symmetry": true, "dopant's_move_ang": 0.0, "bonds_ang": ["Zn 2.535", "Zn 2.535", "Zn 2.535", "Zn 2.535"], "the_replaced_atom's_bonds_ang": ["Zn 2.334", "Zn 2.334", "Zn 2.334", "Zn 2.334"], "atoms_near_the_dopant_ang": ["Cl 0.000 0.000 0.000", "Zn -1.464 1.464 1.464", "Zn -1.464 -1.464 -1.464", "Zn 1.464 1.464 -1.464", "Zn 1.464 -1.464 1.464", "S -0.018 -2.703 2.703", "S -0.018 2.703 -2.703", "S -2.703 -0.018 2.703", "S 2.703 2.703 0.018", "S 2.703 0.018 2.703", "S -2.703 2.703 -0.018", "S 0.018 2.703 2.703", "S 0.018 -2.703 -2.703", "S 2.703 -0.018 -2.703", "S 2.703 -2.703 -0.018", "S -2.703 0.018 -2.703", "S -2.703 -2.703 0.018"]}, "lattice_strain": {"method": "r²SCAN in VASP 6.6.1 (our patched build): the doped cell's stress, less the undoped cell's and corrected for the plane waves' cutoff and the forces left on its atoms, over the host's stiffness. This is the strain that would free the cell, to first order, averaged over the dopant's orientations. It includes the free carriers' own effect. The bands below are at the undoped lattice, and the gap's further change is the undoped host's under this strain, in r²SCAN.", "known_error": "Against measured lattices, for 17 dopants in Si, Ge, diamond, GaAs, GaSb and two oxides, the median error in the strain over the dopants' density was 0.25 Å³, or 9%, with every sign right, which passed our check. In those oxides, Nb's in SrTiO₃ was 1% too large, and Sn's in In₂O₃ 37% too small. It has no layered host. ", "mean_linear_strain_percent": 0.684, "linear_strain_over_the_dopants'_density_ang3": 4.28, "gap's_further_change_eV": -0.095}, "bands": {"method": "Each method is a self-consistent run in VASP 6.6.1 (our patched build) on the structure above, with a Gaussian smearing of 0.08 eV and no spin–orbit coupling. Our own script unfolds its orbitals by projecting them on the host's Bloch states. A doped cell's band edge is where most of the weight of the host's edge state has gone, so the dopant's own states may lie in the gap beyond it. Where the dopant splits degenerate states, an edge or valley is the mean of those that fold onto one k-point of the cell. Changes are from the same cell with no dopant, and an edge's own shift is against the mean potential at the cores of the host's atoms beyond the dopant's neighbours. A share on an atom is that of the weight within all the atoms' spheres. Carriers count as free where over half of their orbital (or 35%, if that gives a whole number of them) lies on the host's few states nearest the edge, or nearly all on its nearest dozen, and the edge itself holds some. Two filled orbitals that share one such state evenly count as one. The plane waves reach 430 eV, with the PAW files Cl_GW, S_GW and Zn_GW. The undoped host's Fermi surface for that many carriers comes from fine k-meshes of its primitive cell, in the same method, at 0 K, and gives the rigid bands' values. The unfolded band's shift and slope at 4 pairs of k-points then give the values with the dopant, and those with the same carriers in a uniform background in its place. Those points lie away from the array's Bragg planes, on HSE06's surface for the nearest of 0.5, 1, 2 or 3 carriers in the cell. An ordered array also slows an orbital just by mixing in the host's states that it folds nearby, as a random alloy wouldn't. So the slope is divided by that which the same mixture of up to 14 of the nearest would have in the rigid bands. The Fermi level and the edges keep the array's repulsion between those states, except among nearly level ones, whose mean is taken. The optical mass is ne²/ε₀ωp², with ωp unscreened, so a measured plasma edge lies lower by about √ε∞. It has no enhancement by phonons. None of these functionals has the carriers' dynamical screening, which narrows a real doped crystal's gap, and only the hybrid has part of their exchange. The absorption edge is the lowest vertical transition that the carriers don't block, whether or not it's allowed, with no excitons or band tails. The band that holds no carriers is taken to shift as its edge does. The array folds host states near the conduction edge onto each other, and the dopant's self-consistent potential mixes them. The scattering potential is the root-mean-square matrix element between those that first become nearly level, about 1.21 eV from the edge and 1.17 Å⁻¹ apart, times the cell's volume. Where a second band is nearly level at the same wavevector, the mean includes the element with it too, which may be zero by symmetry. In the Born approximation the rate of scattering between them goes as its square. It isn't a mobility, and says nothing of scattering between other states. It's left out where the dopant mixes them strongly with further levels.", "known_error": "The masses missed our check against measured plasma energies: for 10 pairs of host and dopant, HSE06's median error was 32%, and the meta-GGAs' 19 to 34%. In HSE06, Mo in In₂O₃ got no mass, and counts as a miss. P in Ge was within 1%, Sn in In₂O₃ about 10% too light, C in GaAs 45% too heavy, and Nb in SrTiO₃ 65% too light. Two labs' masses for Al in ZnO themselves differ by a factor of 1.8. The rise of the absorption edge, or of the Fermi level over the valence edge, missed our check: for 10 donors in oxides and GaN, HSE06's was always above the measured one, by a median of 0.24 eV, or 82%, and the meta-GGAs' by 0.23 to 0.29 eV. It had the right order in 39 of the 41 pairs of one lab's samples that differ by over 0.05 eV. The gap's narrowing by carriers missed our check: for Si in β-Ga₂O₃ and Zn in GaAs, HSE06 gave only about 12% of that inferred from measurements, and the meta-GGAs about 5%. In our tests on F in ZnO and Al in Si, a cutoff of 620 eV with finer grids moved the meta-GGAs' change of gap, Fermi level and mass by at most 1%. For Al in 54 atoms of Si, a finer k-mesh moved HSE06's by 3%, 1% and under 1%. The array's shape matters. For 147 dopants in two shapes of cell, scaled to one concentration, r²SCAN's change of gap differed by a median of 0.012 eV (28% of it), and for one in ten by over 0.04 eV, or more than its own size. Between two shapes of cell, for 120 donors and acceptors in r²SCAN, the dopant's effect on the Fermi level differed by a median of 0.006 eV (2% of its depth), and for one in ten by over 0.04 eV (9%). Its effect on the mass differed by under 4% of the mass for nine in ten. ", "HSE06, a screened hybrid": {"k_mesh": "2×2×2, shifted off Γ", "spin": "It was run without spin.", "outcome": "Each dopant gives 1 free electron to the host's conduction band, or 1.6×10²¹ cm⁻³.", "undoped_gap_eV": 3.355, "gap_change_eV": -0.16, "conduction_edge": {"shift_eV": -0.288, "weight_kept_percent": 99, "on_the_dopant_percent": 2.9}, "valence_edge": {"shift_eV": -0.129, "weight_kept_percent": 94, "on_the_dopant_percent": 1.4}, "free_electrons": {"with_the_dopant": {"fermi_level_above_the_conduction_edge_eV": 1.222, "fermi_level_above_the_valence_edge_eV": 4.417, "absorption_edge's_rise_eV": 1.188, "optical_mass_in_electron_masses": 0.456, "unscreened_plasma_energy_eV": 2.2}, "undoped_in_a_uniform_background": {"gap_change_eV": -0.174, "fermi_level_above_the_conduction_edge_eV": 1.279, "absorption_edge's_rise_eV": 1.231, "optical_mass_in_electron_masses": 0.461, "unscreened_plasma_energy_eV": 2.18}, "undoped_with_rigid_bands": {"fermi_level_above_the_conduction_edge_eV": 1.219, "absorption_edge's_rise_eV": 1.345, "optical_mass_in_electron_masses": 0.488, "unscreened_plasma_energy_eV": 2.12, "states_at_the_fermi_level_per_eV_cm3": 6.5e+21}}, "band_at_the_fermi_surface": {"slope_over_the_undoped_band's": 1.07, "at_each_pair_of_k_points": [1.19, 1.13, 1.04, 1.02], "with_only_the_seven_nearest_put_down_to_the_array": 1.03, "with_the_array's_own_slowing": 0.9, "weight_kept_percent": 81, "on_the_dopant_percent": 5.4, "mostly_in_its_shell": "s", "on_the_replaced_atom_when_undoped_percent": 3.4}, "scattering_potential_for_electrons_eV_ang3": 41.0}, "r²SCAN, a meta-GGA": {"k_mesh": "6×6×6, shifted off Γ", "spin": "It was run without spin.", "outcome": "Each dopant gives 1 free electron to the host's conduction band, or 1.6×10²¹ cm⁻³.", "undoped_gap_eV": 2.704, "gap_change_eV": -0.04, "conduction_edge": {"shift_eV": -0.151, "weight_kept_percent": 99, "on_the_dopant_percent": 2.8}, "valence_edge": {"shift_eV": -0.112, "weight_kept_percent": 94, "on_the_dopant_percent": 1.4}, "free_electrons": {"with_the_dopant": {"fermi_level_above_the_conduction_edge_eV": 1.134, "fermi_level_above_the_valence_edge_eV": 3.799, "absorption_edge's_rise_eV": 1.219, "optical_mass_in_electron_masses": 0.496, "unscreened_plasma_energy_eV": 2.11}, "undoped_in_a_uniform_background": {"gap_change_eV": -0.031, "fermi_level_above_the_conduction_edge_eV": 1.183, "absorption_edge's_rise_eV": 1.276, "optical_mass_in_electron_masses": 0.502, "unscreened_plasma_energy_eV": 2.09}, "undoped_with_rigid_bands": {"fermi_level_above_the_conduction_edge_eV": 1.178, "absorption_edge's_rise_eV": 1.302, "optical_mass_in_electron_masses": 0.503, "unscreened_plasma_energy_eV": 2.09, "states_at_the_fermi_level_per_eV_cm3": 8.2e+21}, "rigid_bands'_change_with_spin_orbit_coupling": {"fermi_level's_depth_eV": 0.0, "optical_mass_percent": 0}}, "band_at_the_fermi_surface": {"slope_over_the_undoped_band's": 1.01, "at_each_pair_of_k_points": [1.08, 1.05, 1.0, 0.99], "with_only_the_seven_nearest_put_down_to_the_array": 0.97, "with_the_array's_own_slowing": 0.83, "weight_kept_percent": 78, "on_the_dopant_percent": 5.4, "mostly_in_its_shell": "s", "on_the_replaced_atom_when_undoped_percent": 3.3}, "scattering_potential_for_electrons_eV_ang3": 38.0}, "TASK, a meta-GGA made for band gaps": {"k_mesh": "6×6×6, shifted off Γ", "spin": "It was run without spin.", "outcome": "Each dopant gives 1 free electron to the host's conduction band, or 1.6×10²¹ cm⁻³.", "undoped_gap_eV": 3.814, "gap_change_eV": -0.085, "conduction_edge": {"shift_eV": -0.186, "weight_kept_percent": 99, "on_the_dopant_percent": 2.7}, "valence_edge": {"shift_eV": -0.101, "weight_kept_percent": 94, "on_the_dopant_percent": 1.2}, "free_electrons": {"with_the_dopant": {"fermi_level_above_the_conduction_edge_eV": 0.941, "fermi_level_above_the_valence_edge_eV": 4.67, "absorption_edge's_rise_eV": 0.971, "optical_mass_in_electron_masses": 0.475, "unscreened_plasma_energy_eV": 2.15}, "undoped_in_a_uniform_background": {"gap_change_eV": -0.097, "fermi_level_above_the_conduction_edge_eV": 0.99, "absorption_edge's_rise_eV": 1.009, "optical_mass_in_electron_masses": 0.483, "unscreened_plasma_energy_eV": 2.13}, "undoped_with_rigid_bands": {"fermi_level_above_the_conduction_edge_eV": 0.969, "absorption_edge's_rise_eV": 1.084, "optical_mass_in_electron_masses": 0.497, "unscreened_plasma_energy_eV": 2.11, "states_at_the_fermi_level_per_eV_cm3": 9.6e+21}}, "band_at_the_fermi_surface": {"slope_over_the_undoped_band's": 1.05, "at_each_pair_of_k_points": [1.12, 1.09, 1.02, 1.01], "with_only_the_seven_nearest_put_down_to_the_array": 0.99, "with_the_array's_own_slowing": 0.79, "weight_kept_percent": 73, "on_the_dopant_percent": 5.6, "mostly_in_its_shell": "s", "on_the_replaced_atom_when_undoped_percent": 3.2}, "scattering_potential_for_electrons_eV_ang3": 34.0}, "LAK, a meta-GGA made for gaps and bonding": {"k_mesh": "6×6×6, shifted off Γ", "spin": "It was run without spin.", "outcome": "Each dopant gives 1 free electron to the host's conduction band, or 1.6×10²¹ cm⁻³.", "undoped_gap_eV": 3.19, "gap_change_eV": -0.041, "conduction_edge": {"shift_eV": -0.153, "weight_kept_percent": 98, "on_the_dopant_percent": 3.1}, "valence_edge": {"shift_eV": -0.111, "weight_kept_percent": 94, "on_the_dopant_percent": 1.3}, "free_electrons": {"with_the_dopant": {"fermi_level_above_the_conduction_edge_eV": 1.007, "fermi_level_above_the_valence_edge_eV": 4.156, "absorption_edge's_rise_eV": 1.084, "optical_mass_in_electron_masses": 0.507, "unscreened_plasma_energy_eV": 2.08}, "undoped_in_a_uniform_background": {"gap_change_eV": 0.001, "fermi_level_above_the_conduction_edge_eV": 1.075, "absorption_edge's_rise_eV": 1.195, "optical_mass_in_electron_masses": 0.518, "unscreened_plasma_energy_eV": 2.06}, "undoped_with_rigid_bands": {"fermi_level_above_the_conduction_edge_eV": 1.079, "absorption_edge's_rise_eV": 1.197, "optical_mass_in_electron_masses": 0.515, "unscreened_plasma_energy_eV": 2.07, "states_at_the_fermi_level_per_eV_cm3": 8.2e+21}}, "band_at_the_fermi_surface": {"slope_over_the_undoped_band's": 1.02, "at_each_pair_of_k_points": [1.11, 1.05, 0.99, 0.99], "with_only_the_seven_nearest_put_down_to_the_array": 0.94, "with_the_array's_own_slowing": 0.72, "weight_kept_percent": 67, "on_the_dopant_percent": 6.5, "mostly_in_its_shell": "s", "on_the_replaced_atom_when_undoped_percent": 3.3}, "scattering_potential_for_electrons_eV_ang3": 42.0, "notes": ["The mass with the dopant is rough, and may change much with the cell, since the band keeps only 67% of its weight at the sampled k-points."]}, "agreement": "The methods agree on the number of free carriers. At the undoped lattice the gap narrows in HSE06, r²SCAN, TASK and LAK. Against the rigid bands', the optical mass changes by no more than 8% in HSE06, r²SCAN, TASK and LAK."}, "repeat_in_a_second_code": {"method": "This case was drawn to be run in PBEsol in both VASP and Quantum ESPRESSO 7.5 (PseudoDojo's norm-conserving potentials, at 90 Ry), on the same structure and k-points. That tests the programs and potentials, and not the functional or our unfolding, since both take VASP's weights. Nor are these strains predictions, as the atoms aren't at rest in PBEsol.", "gap_change_eV": {"VASP": -0.033, "Quantum ESPRESSO": -0.031, "difference_percent": 6}, "conduction_band's_slope_over_the_undoped_one's": {"VASP": 1.008, "Quantum ESPRESSO": 1.019, "difference_percent": 1}, "scattering_potential_for_electrons_eV_ang3": {"VASP": 36, "Quantum ESPRESSO": 35, "difference_percent": -3}, "linear_strain_over_the_dopants'_density_ang3": {"VASP": 4.72, "Quantum ESPRESSO": 4.69, "difference_percent": -1}}, "run_times": ["PBEsol bands of the doped cell in Quantum ESPRESSO (32 atoms): 273 s on 32 vCPUs (AMD EPYC).", "PBEsol bands of the undoped cell in Quantum ESPRESSO (32 atoms): 300 s on 32 vCPUs (AMD EPYC)."]}